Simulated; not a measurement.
{"formula": "TiNiPd2Pt2", "space_group": "Pmc2_1", "property": "electric field gradients and quadrupole couplings", "method": {"name": "r²SCAN", "program": "our DFT code", "known_error": "These runs use our DFT code's usual PAW data, as the ground state did."}, "notes": ["The gradients are for atoms at rest. Vzz is the tensor's principal value of largest size. A coupling is the size of eQVzz/h, for the isotope's tabulated quadrupole moment Q (Stone, IAEA, INDC(NDS)-0833, 2021). A site's number counts its element's sites in the structure's order.", "Spin–orbit coupling is left out, which can move the gradients at and beside Pt. In our tests it moved some heavy elements' by next to nothing, and Bi's in Bi₂Se₃ by over half.", "The gradients are those of the magnetic state, whose order, uneven filling of the orbitals or slight distortion can give a site a gradient or an asymmetry that the structure's symmetry forbids. Where it makes a site's atoms differ, the largest is given. An NQR line leaves out the hyperfine field of that order, which would split it."], "caution": "Some of these results are doubtful; see the notes after them.", "structure": {"cell": {"a": 3.806, "b": 8.2, "c": 5.495}, "sites": [["Ti", "2a", 0, 0.1663, 0], ["Ni", "2b", 0.5, 0.0001, 0.2492], ["Pd", "2a", 0, 0.4952, 0.9956], ["Pd", "2b", 0.5, 0.3217, 0.7464], ["Pt", "2a", 0, 0.1427, 0.4995], ["Pt", "2b", 0.5, 0.3175, 0.2426]], "relaxed_in": "r²SCAN", "starting_structure": "a calculated one from the Alexandria database"}, "values": {"sites": {"Ti": {"Vzz_1e21_V_per_m2": -1.8, "asymmetry": 0.32, "isotope": "49Ti", "quadrupole_coupling_size_MHz": 10.7, "highest_NQR_line_MHz": 2.27}, "Ni": {"Vzz_1e21_V_per_m2": -2.4, "asymmetry": 0.74, "isotope": "61Ni", "quadrupole_coupling_size_MHz": 9.41, "highest_NQR_line_MHz": 5.11}, "Pd1": {"Vzz_1e21_V_per_m2": 4.6, "asymmetry": 0.26, "isotope": "105Pd", "quadrupole_coupling_size_MHz": 73.4, "highest_NQR_line_MHz": 21.7}, "Pd2": {"Vzz_1e21_V_per_m2": -3.93, "asymmetry": 0.39, "isotope": "105Pd", "quadrupole_coupling_size_MHz": 62.7, "highest_NQR_line_MHz": 18.3}, "Pt1": {"Vzz_1e21_V_per_m2": -11.0, "asymmetry": 0.89, "Vzz_axis": "along a"}, "Pt2": {"Vzz_1e21_V_per_m2": -8.35, "asymmetry": 0.32, "Vzz_axis": "at 45° to its shortest bond (to Ni)"}}}, "ground_state": {"method": "r²SCAN", "program": "our DFT code", "energy_above_hull_meV_per_atom": 19, "magnetic_order": "ferromagnetic", "kind_of_order_is_decided_in_this_method": false}, "notes_on_the_results": {"notes": ["By Löwdin's projections in our DFT code, Pt1's d orbitals hold 8.97 electrons, and dxy + dx²−y² − (dxz + dyz)/2 − dz² is −0.02, with z along the axis of Vzz; Pt2's d orbitals hold 9.00 electrons, and dxy + dx²−y² − (dxz + dyz)/2 − dz² is −0.02, with z along the axis of Vzz. These counts move charge from anions to cations, so they compare only between sites with like neighbours, and to about 0.03 electron. A positive imbalance makes Vzz more positive, but uneven p orbitals, which aren't counted, often outweigh it.", "The gradient at Pd1, Pd2, Pt1 and Pt2 is what is left of large parts that cancel. In our repeats of gradients over 0.3 × 10²¹ V/m² that passed our other checks, our DFT code's and VASP's sizes differed by over a quarter at 3 of 36 sites of Pd.", "The gradient at Ni is less sure than the known error says. In our repeats of gradients over 0.3 × 10²¹ V/m² that passed our other checks, our DFT code's and VASP's sizes differed by over a quarter at 17 of 48 sites of Ni, against 4% of the sites of most other elements.", "At Ti, Ni, Pd1 and Pd2, a coarser mesh of k-points may change the gradient by up to a quarter, or by 0.04 × 10²¹ V/m² where it is small.", "We haven't compared a gradient at Pt1 and Pt2 with measurement, so the known error doesn't cover it.", "Where the asymmetry is near 1, Vzz's sign and axis say little.", "The remaining notes are on the crystal's structure and ground state.", "The magnetic order is undecided, since the lowest states are too close to rank with confidence. DFT often gives a metal weak moments that the real one lacks, so this one's may not be real."]}, "run_times": {"this_property": ["Our DFT code, r²SCAN single point with electric field gradients (12 atoms, 1,080 k-points, spin-polarised): 4.8 min on 16 vCPUs (Intel Xeon).", "Our DFT code, r²SCAN single point with electric field gradients on a coarser k-mesh as a check (12 atoms, 528 k-points, spin-polarised): 71 s on 16 vCPUs (Intel Xeon).", "Our DFT code, r²SCAN single point (12 atoms, 672 k-points, spin-polarised): 2.0 min on 16 vCPUs (AMD EPYC).", "Together these used 2.1 vCPU-hours."]}}